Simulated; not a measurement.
{"formula": "Rb2TlTaSe4", "space_group": "I-42m", "property": "electric field gradients and quadrupole couplings", "method": {"name": "r²SCAN+rVV10", "program": "dft", "known_error": "In our tests on 74 crystals, 83 quadrupole couplings of various elements lay typically 10% from the measured ones, and within 25% four times in five, though small ones can be far off."}, "notes": ["The gradients are for atoms at rest. Vzz is the tensor's principal value of largest size. A coupling is the size of eQVzz/h, for the isotope's tabulated quadrupole moment Q (Stone, IAEA, INDC(NDS)-0833, 2021).", "Spin–orbit coupling is left out, which can move the gradients at and beside Tl and Ta. In our tests it moved some heavy elements' by next to nothing, and Bi's in Bi₂Se₃ by over half.", "We haven't compared a gradient at Tl with measurement, so the known error doesn't cover it.", "The remaining notes are on the crystal's structure and ground state.", "The gap in r²SCAN+rVV10 is typically 20 to 30% too narrow, by our tests."], "structure": {"cell": {"a": 8.209, "c": 7.876}, "sites": [["Rb", "4c", 0, 0.5, 0], ["Tl", "2a", 0, 0, 0], ["Ta", "2b", 0, 0, 0.5], ["Se", "8i", 0.1653, 0.1653, 0.3156]], "relaxed_in": "r²SCAN+rVV10", "starting_structure": "a calculated one from the Open Quantum Materials Database"}, "values": {"sites": {"Rb": {"Vzz_1e21_V_per_m2": -6.13, "asymmetry": 0.4, "Vzz_axis": "at right angles to c", "isotope": "87Rb", "quadrupole_coupling_size_MHz": 19.8, "highest_NQR_line_MHz": 10.2}, "Tl": {"Vzz_1e21_V_per_m2": -13.6, "asymmetry": 0.0}, "Ta": {"Vzz_1e21_V_per_m2": -10.3, "asymmetry": 0.0, "isotope": "181Ta", "quadrupole_coupling_size_MHz": 790, "highest_NQR_line_MHz": 169}, "Se": {"Vzz_1e21_V_per_m2": 6.08, "asymmetry": 0.07}}}, "ground_state": {"method": "r²SCAN+rVV10", "program": "dft", "energy_above_hull_meV_per_atom": 22, "magnetic_order": "none"}, "run_times": {"this_property": ["r²SCAN+rVV10 single point with electric field gradients (8 atoms, 192 k-points): 77 s on 4 vCPUs (Intel Xeon)."]}}